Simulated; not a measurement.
{"formula": "ScMnC2", "space_group": "P6_3/mmc", "property": "Bader charges", "method": {"name": "r²SCAN, with Bader's analysis of the density", "program": "our DFT code", "known_error": "In our tests on over 100 crystals, our DFT code's and VASP's mean charges of an element differed by 0.01 e in the median, and by about 0.3 e at most, in perchlorates, where our DFT code's match a calculation with all the electrons."}, "notes": ["A Bader charge is not an oxidation state: in a salt it's usually smaller, and in an alloy it also counts how the atoms share the space.", "Our own script averages the atoms' charges, and gives any maximum of the density on a bond between two like atoms of a non-metal or metalloid to those atoms.", "Electrons between the atoms, as in an electride, count as an atom's unless the density has a maximum there.", "The remaining notes are on the crystal's structure and ground state.", "A non-collinear magnetic order, of which none was calculated, may be lower.", "r²SCAN can give a metal moments that are too large, or that the real one lacks, and can choose the wrong order."], "caution": "The crystal's structure or ground state is in some doubt; see the notes after the results.", "values": {"mean_charges_e": {"Sc": 1.7, "Mn": 0.92, "C": -1.31}, "mean_basin_volumes_Å3": {"Sc": 9.6, "Mn": 9.9, "C": 11.5}}, "structure": {"cell": {"a": 3.336, "c": 8.828}, "sites": [["Sc", "2a", 0, 0, 0], ["Mn", "2c", "1/3", "2/3", 0.25], ["C", "4f", "1/3", "2/3", 0.6658]], "relaxed_in": "r²SCAN", "starting_structure": "a calculated one from the Open Quantum Materials Database"}, "ground_state": {"method": "r²SCAN", "program": "our DFT code", "energy_above_hull_meV_per_atom": 6, "magnetic_order": "antiferromagnetic"}, "notes_on_the_results": {"notes": ["The remaining notes are on the crystal's structure and ground state.", "In its magnetic order, a distortion strains the crystal by up to 0.8% and shifts atoms by up to 0.02 Å, which is averaged out in the structure that is given."]}, "run_times": {"this_property": ["Our DFT code, r²SCAN single point with Bader charges (16 atoms, 768 k-points, spin-polarised): 42 s on 16 vCPUs (AMD EPYC)."]}}